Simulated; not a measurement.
{"formula": "KCrTeO6", "space_group": "P312", "property": "effective masses", "method": {"name": "r²SCAN without spin–orbit coupling or phonons, as the bare bands' conductivity masses, averaged over each edge's carriers at 300 K", "program": "The DFT code and BoltzTraP2 26.3.1"}, "notes": ["A carrier's mass is the harmonic mean over directions.", "The distance to the next band is the least at one k-point, among the states within 0.1 eV of the edge.", "The masses are averaged over magnetic domains.", "The moments are held in their order, which a real crystal may have lost at 300 K. Another order, even of nearly the same energy, can halve or double a heavy mass.", "Values are capped at 50 mₑ. A heavier mass is only rough, and the interpolation's noise can make it far too light.", "The remaining notes are on the crystal's structure and ground state.", "r²SCAN can choose the wrong magnetic order, or give one to a crystal that really has none."], "caution": "Some of these results are doubtful; see the notes after them.", "values": {"electron_mass_mₑ": 44, "electron_masses_by_direction_mₑ": {"in the ab plane": 34, "along c": "over 50"}, "electron_density_of_states_mass_mₑ": 25, "effective_density_of_conduction_states_at_300_K_per_cm3": 3.2e+21, "distance_to_the_next_conduction_band_of_its_spin_eV": 0.07, "hole_mass_mₑ": 8.4, "hole_masses_by_direction_mₑ": {"in the ab plane": 6.3, "along c": 27}, "hole_density_of_states_mass_mₑ": 6.9, "effective_density_of_valence_states_at_300_K_per_cm3": 4.5e+20, "distance_to_the_next_valence_band_of_its_spin_eV": 0.88}, "structure": {"cell": {"a": 5.095, "c": 5.933}, "sites": [["K", "1a", 0, 0, 0], ["Cr", "1d", "1/3", "2/3", 0.5], ["Te", "1f", "2/3", "1/3", 0.5], ["O", "6l", 0.0099, 0.4052, 0.6831]], "relaxed_in": "r²SCAN", "starting_structure": "a calculated one from the Alexandria database"}, "ground_state": {"method": "r²SCAN", "program": "dft", "energy_above_hull_meV_per_atom": 89, "magnetic_order": "antiferromagnetic"}, "notes_on_the_results": {"notes": ["Electrons: 34.5 mₑ in the ab plane and 91 along c, with a harmonic mean of 43.5. Their density-of-states mass, with all bands and valleys, is 25.4 mₑ. At the edge's own wavevector, the next band of its spin lies 0.13 eV higher. Among the states within 0.1 eV of the edge, that vertical distance falls to about 0.07 eV.", "The gap of these bands, 0.87 eV, is well under HSE06's, 2.55, but HSE06 can overstate the gaps of such compounds, so either may be the nearer.", "The magnetic cell is twice as large as the crystal's primitive cell. That folds the bands, so the next band can be the same one, brought from another wavevector.", "The remaining notes are on the crystal's structure and ground state.", "Without a U, the gap in r²SCAN of a compound with moments on an open d shell can be several times too narrow."], "on_the_method": {"known_error": "We have no test on magnets or on bands as narrow as its electrons' and holes', whose masses depend strongly on the functional, and whose real carriers often hop as small polarons."}}, "run_times": {"this_property": ["r²SCAN single point with band energies, 5 runs (18 atoms, 256 k-points, spin-polarised): from 15 s (bands at 1 k-point) to 87 s (bands at 320 k-points) on 16 vCPUs, summing to 3.7 min.", "BoltzTraP2, band interpolation and Boltzmann transport (18 atoms, 6 bands, 224 irreducible k-points): 3 s on 4 vCPUs (AMD EPYC).", "Together these used 59 vCPU-minutes."]}}